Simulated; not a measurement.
{"formula": "RbAuO", "space_group": "I4/mmm", "property": "surface energy and band edges", "of": {"face": "(0 0 1)", "termination": "RbAuO, with RbAuO at 2.92 Å beneath it as cut"}, "method": {"name": "r²SCAN on a slab, with HSE06 for the band edges that are marked so", "program": "dft", "known_error": "In our tests on ten faces, ionisation energies were on average 0.4 eV off in HSE06 and 0.8 in r²SCAN, and up to 1.1 and 1.7 too low (MgO), and seven faces' affinities 0.3 and 0.4 eV off on average, and up to 0.9 and 1.2; the surface energy is untested."}, "notes": ["The band edges are the crystal's own, and leave out the face's states in the gap.", "The cut breaks 8.1 Rb–O (2.92 Å) bonds per nm², for the two new faces together.", "The slab is bare and stoichiometric. A learned potential (PET-OMat) chose its cut and starting positions, from which r²SCAN relaxed it, with its middle held. A reconstruction may have been missed.", "The values leave out spin–orbit coupling.", "The remaining notes are on the crystal's structure and ground state.", "In our tests on compounds of Rh, Ir, Pd, Pt or Au with oxygen or a halogen, the gap in r²SCAN was typically 30 to 50% narrower than HSE06's, which may itself be too wide."], "values": {"surface_energy_J_per_m2": 0.28, "ionisation_energy_eV": 3.89, "electron_affinity_eV": 2.1, "ionisation_energy_hse06_eV": 4.62, "electron_affinity_hse06_eV": 1.89, "gap_at_face_eV": 1.46, "filled_surface_states_above_valence_top_eV": 0.34, "tensile_surface_stress_averaged_over_directions_N_per_m": 0.3, "outer_atoms_move_out_from_slab_middle_A": {"Rb": -0.03, "Au": -0.06, "O": -0.07}}, "structure": {"cell": {"a": 9.953, "c": 5.833}, "sites": [["Rb", "8i", 0.3063, 0, 0], ["Au", "8h", 0.3506, 0.3506, 0], ["O", "8j", 0.2116, 0.5, 0]], "relaxed_in": "r²SCAN", "starting_structure": "a calculated one from the Materials Project", "slab": {"atoms": 72, "thickness_A": 17.5, "surface_cell": {"a": 9.95, "b": 9.95, "gamma": 90.0}}}, "ground_state": {"method": "r²SCAN", "program": "dft", "energy_above_hull_meV_per_atom": 0, "magnetic_order": "none"}, "run_times": {"this_property": ["The learned potential PET-OMat, first guess at the structure, which DFT may not use (12 atoms): 9 s on 4 vCPUs (AMD EPYC).", "The learned potential PET-OMat, screening and relaxations of candidate slabs, 3 runs (at most 128 atoms): from 32 s (1 face) to 7.8 min (13 faces) on 16 vCPUs, summing to 9.7 min.", "r²SCAN relaxation in a fixed cell, 6 runs (cell with vacuum): from 11 s (24 atoms, 9 k-points, 4 steps) to 43 s (36 atoms, 9 k-points, 5 steps) on 16 vCPUs (AMD EPYC), summing to 2.7 min.", "r²SCAN single point, 6 runs: from 8 s (12 atoms, 4×4×4 k-mesh) to 37 s (48 atoms, 4 k-points, cell with vacuum) on 4 vCPUs (AMD EPYC), summing to 1.8 min.", "r²SCAN single point, 6 runs (cell with vacuum): from 12 s (36 atoms, 16 k-points) to 22 s (72 atoms, 9 k-points) on 16 vCPUs (AMD EPYC), summing to 99 s.", "r²SCAN single point with band energies, 3 runs (cell with vacuum): from 39 s (36 atoms, 16 k-points, bands at 26 k-points) to 55 s (48 atoms, 9 k-points, bands at 20 k-points) on 16 vCPUs (AMD EPYC), summing to 2.5 min.", "r²SCAN single point with band energies (12 atoms, 45 k-points, bands at 1 k-point): 8 s on 4 vCPUs (AMD EPYC).", "HSE06 single point with band energies (12 atoms, 45 k-points, bands at 2 k-points): 23 s on 16 vCPUs (AMD EPYC).", "HSE06 single point, 3 runs (cell with vacuum): from 28 s (24 atoms, 9 k-points) to 1.8 min (48 atoms, 4 k-points) on 16 vCPUs (AMD EPYC), summing to 2.8 min.", "Together these used 5.4 vCPU-hours.", "These runs were for 3 cuts of its faces together."]}}